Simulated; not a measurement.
{"formula": "ScSbSe3", "space_group": "R3m", "property": "point defect", "of": {"defect": "Te on Sb's site"}, "method": {"name": "DD-RSH-CAM supercell at one k-point, with the atoms held where r²SCAN+rVV10 left them after a search in PBEsol, and corrected for its size", "program": "VASP 6.6.1, with our DFT code for the band gap and the permittivities, our DFT code for the step to the valence-band top, and pydefect 0.10.1 for the correction", "known_error": "Seventeen donors' levels were 0.19 eV from measured ones on average, but the six deeper than 0.1 eV were 0.4 off and the worst 1.7. Any check of this hybrid's levels against measurement, here or in the notes, used r²SCAN's step from the supercell's highest filled level to the valence-band top. None was repeated with the hybrid's own step, which is used here. That step is calculated in our DFT code, and is taken to be the same in VASP."}, "notes": ["Charges from +1 to −3 were calculated, in a supercell of 50 atoms whose images lie 10.4 Å apart. There, at one mean-value k-point, away from Γ, VASP relaxed 20 defect structures with PBEsol, and then, with r²SCAN+rVV10, the best at each charge that the defect held. A relaxation stops, often at its first step in the second functional, once it is predicted to gain under 4 meV more in the first or 8 meV in the second, and that gain is counted. One that runs out of steps may have up to 50 meV left. The size correction (after Kumagai and Oba) uses a static permittivity of 12 to 53 by axis.", "Only the nearest neighbours are listed, so longer bonds may be left out.", "The remaining notes are on the crystal's structure and ground state.", "Without spin–orbit coupling, a narrow gap in r²SCAN+rVV10 of a compound of Sb, Te, Hg or Tl can be too wide as well as too narrow.", "With spin–orbit coupling a gap in r²SCAN+rVV10 is usually too narrow, so it needn't be nearer the real one than the gap without."], "caution": "Some of these results are doubtful; see the notes after them.", "structure": {"cell": {"a": 3.935, "c": 28.501}, "sites": [["Sc", "3a", 0, 0, 0], ["Sb", "3a", 0, 0, 0.2031], ["Se", "3a", 0, 0, 0.38], ["Se", "3a", 0, 0, 0.6077], ["Se", "3a", 0, 0, 0.8157]], "relaxed_in": "r²SCAN+rVV10", "starting_structure": "a calculated one, made by putting other elements into a structure from the Materials Project or the Crystallography Open Database and relaxing it with the learned potential PET-OMat"}, "values": {"host_band_gap_eV": 1.26, "stable_charges": [1, -3], "transition_levels": [{"charges": "+1/-3", "above_valence_band_eV": 0.29, "below_conduction_band_eV": 0.97}]}, "ground_state": {"method": "r²SCAN+rVV10", "program": "our DFT code", "energy_above_hull_meV_per_atom": 41, "magnetic_order": "none"}, "notes_on_the_results": {"notes": ["VASP then ran DD-RSH-CAM on six of the defect's structures and on the perfect cell, with the atoms held. Those are the states that were stable in r²SCAN or might become so, and the hybrid hasn't tested any other charge. The valence-band top is the perfect cell's highest level, moved by DD-RSH-CAM's own step from its k-point to the true top, and the gap of 1.3 eV is DD-RSH-CAM's by our DFT code. These values leave out spin–orbit coupling, which narrows the ground state's gap by 0.26 eV. The step from the perfect cell's highest filled level to the valence-band top is 0.34 eV, by two DD-RSH-CAM runs in our DFT code on r²SCAN+rVV10's structures: the perfect supercell at its one k-point, and the crystal's own cell on a k-mesh. Having only one k-point shifts that level, usually downwards through the exact exchange, and counting the step from it cancels that error. DD-RSH-CAM's share of exact exchange falls from 100% at short range to 8% at long range, which is the inverse of the crystal's electronic permittivity, and is half way between at 0.4 Å.", "As the Fermi level rises through the gap, the defect's charge goes from +1 to −3. (+1/−3) lies 0.29 eV above the valence-band top and 0.97 eV below the conduction-band bottom. It takes more than one electron at once (negative U), and there the charge 0 lies 0.10 eV higher, −1 lies 0.22 eV higher and −2 lies 0.14 eV higher.", "Counting from the valence-band top, the study from r²SCAN+rVV10's energies, in HSE06's gap of 1.2 eV, has (+1/−3) at 0.33 eV. That puts (+1/−3) 0.91 eV below HSE06's conduction-band bottom.", "At a charge of +1, it has 6 Se at 2.68 to 3.04 Å, where Sb had 6 Se at 2.75 to 3.05 Å. At a charge of −3, it has 2 Se at 2.67 to 2.83 Å and 1 Sb at 2.81 Å, where Sb had 6 Se at 2.75 to 3.05 Å (of which 4 Se are now 3.29 to 4.39 Å away), and lies 1.5 Å off the site, and one Se atom has moved 1.1 Å away from the defect's site.", "Not every starting structure settled in the search for a distortion that traps a hole at a charge of −1, so a lower state at a charge of 0 may have been missed.", "The remaining notes are on the crystal's structure and ground state.", "Another structure of this formula, one from Alexandria in space group P2_1/m, lies 14 meV per atom below the crystal."]}, "run_times": {"this_property": ["Our DFT code, r²SCAN DFPT permittivity and Born charges with their ground state (5 atoms, 242 k-points, further k-points of its own for the field's response): 21 s on 16 vCPUs (AMD EPYC).", "Our DFT code, RPA@r²SCAN dielectric matrix at one q-point with its ground state (5 atoms, 4 k-points, 1,144 empty bands, 150 eV screening cutoff): 9 s on 16 vCPUs (AMD EPYC).", "Our DFT code, DD-RSH-CAM single point (5 atoms, 121 k-points): 31 s on 16 vCPUs (AMD EPYC).", "Our DFT code, DD-RSH-CAM's screened stand-in single point with band energies (5 atoms, 121 k-points, bands at 3 k-points): 67 s on 16 vCPUs (AMD EPYC).", "Our DFT code, r²SCAN single point, 2 runs (5 atoms): 6 s (100 k-points) and 7 s (392 k-points) on 4 vCPUs (AMD EPYC).", "Our DFT code, r²SCAN single point with band energies, 4 runs (5 atoms, 100 k-points): from 7 s (bands at 60 k-points) to 9 s (bands at 19 k-points) on 4 vCPUs (AMD EPYC), summing to 31 s.", "Our DFT code, HSE06 single point with band energies (5 atoms, 121 k-points, bands at 3 k-points): 56 s on 16 vCPUs (AMD EPYC).", "Our DFT code, r²SCAN single point with band energies (5 atoms, 169 k-points, bands at 4 k-points): 7 s on 4 vCPUs (AMD EPYC).", "Our DFT code, r²SCAN DFPT Γ-point phonons, permittivity and Born charges with their ground state (5 atoms, 242 k-points, further k-points of its own for the field's response): 38 s on 16 vCPUs (AMD EPYC).", "pydefect, finite-size charge corrections, 33 runs: 2 to 4 s each on 4 vCPUs, summing to 79 s.", "Our DFT code, DD-RSH-CAM single point of the perfect supercell for the step to the valence-band top (50 atoms, 1 k-point): 18 s on 16 vCPUs (Intel Xeon).", "Our DFT code, DD-RSH-CAM single point with band edges for the step to the valence-band top (5 atoms, 192 k-points): 14 s on 16 vCPUs (Intel Xeon).", "Its runs, timed or not, include those on the perfect crystal, and the semilocal search for the defect's structures."]}}